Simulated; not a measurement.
{"formula": "Li3CrO4", "space_group": "P2_12_12_1", "property": "orbital make-up of the electronic states", "method": {"name": "r²SCAN+U (U = 1 eV on Cr), with Löwdin's projections of the states", "program": "our DFT code", "known_error": "In our tests on eleven compounds of Cr to Ni, VASP's U, which acts on other orbitals than our DFT code's, gave the d states 1 to 9 points more of the valence edge, in one made the lowest empty state another band's, and moved the d states' centre up by up to 0.4 eV and the anion's p down by up to 0.6 in the five where those were compared, while another choice of orbitals often changes a share by 10 to 60% of itself."}, "notes": ["Our DFT code projects the states on free atoms' orbitals, made orthogonal by Löwdin's method, and our own script averages over energy, so counts and shares are approximate.", "A shell's centre is the mean energy of the middle 80% of its filled states, over all its element's atoms, and its marks are the means around their 10% and 90% points. Its count includes its share of the bonds, so a formally empty shell has one too.", "What a shell has below the lowest energy that is counted, as in the 2s bands of N, O and F, is left out, so its count can be short.", "Energies are from the valence-band top, and states are counted down to −12 eV. A shell may have gaps between its marks, so its centre is a mean and needn't be a level. Weight in a distant band can pull a mark far out, and the centre too.", "The U lowers the filled states of the shell that it acts on and raises the empty ones, so these figures depend on its size.", "The shares of the highest filled and the lowest empty state are means over any states that are degenerate with them. Those within 0.3 eV can differ, since a flatter band nearby can outweigh that state.", "The rest of the states lies in shells that aren't named, such as most elements' outer s, or in no orbital, as between the atoms. Most metals' empty p shells aren't projected on, so their neighbours' counts and shares take in part of that weight.", "The remaining notes are on the crystal's structure and ground state.", "r²SCAN+U can choose the wrong magnetic order, or give one to a crystal that really has none.", "With a U, an order of the d orbitals can distort a crystal far more than it really does."], "caution": "The crystal's structure or ground state is in some doubt; see the notes after the results.", "structure": {"cell": {"a": 5.026, "b": 6.281, "c": 10.775}, "sites": [["Li", "4a", 0.1872, 0.2465, 0.4156], ["Li", "4a", 0.1926, 0.754, 0.4168], ["Li", "4a", 0.1973, 0.0034, 0.172], ["Cr", "4a", 0.1847, 0.4974, 0.6637], ["O", "4a", 0.1548, 0.9981, 0.8375], ["O", "4a", 0.1993, 0.2818, 0.0896], ["O", "4a", 0.2043, 0.4972, 0.3122], ["O", "4a", 0.2146, 0.7256, 0.0879]], "relaxed_in": "r²SCAN+U (U = 1 eV on Cr)", "starting_structure": "a calculated one from the Materials Cloud three-dimensional crystals database, as copied in the data set Massive Atomic Diversity"}, "values": {"filled_shells": {"Cr 3d": {"electrons_per_atom": 3.9, "centre_eV": -5.01, "lower_mark_eV": -5.8, "upper_mark_eV": -1.4}, "O 2p": {"electrons_per_atom": 5.0, "centre_eV": -3.98, "lower_mark_eV": -5.6, "upper_mark_eV": -2.5}}, "shares_within_0.3_eV_of_the_valence_band_top_percent": {"Cr 3d": 48, "O 2p": 45, "the rest": 7}, "shares_within_0.3_eV_of_the_conduction_band_bottom_percent": {"Cr 3d": 56, "O 2p": 38, "the rest": 6}, "shares_of_the_highest_filled_state_percent": {"O 2p": 49, "Cr 3d": 47, "the rest": 4}, "shares_of_the_lowest_empty_state_percent": {"Cr 3d": 57, "O 2p": 36, "the rest": 7}, "other_spins_edge_below_the_valence_band_top_eV": 2.32, "other_spins_edge_above_the_conduction_band_bottom_eV": 0.94, "top_and_bottom_have_opposite_spins": false}, "ground_state": {"method": "r²SCAN+U", "program": "our DFT code", "energy_above_hull_meV_per_atom": 6, "magnetic_order": "ferromagnetic"}, "notes_on_the_results": {"notes": ["The remaining notes are on the crystal's structure and ground state.", "The crystal's relaxation began in space group Pnma with 32 atoms in the primitive cell, and didn't keep that symmetry.", "The crystal lies 6 meV per atom above another structure of this formula, one from the Materials Project in space group Pmn2_1.", "The electrons with a U may settle in several states, and this is the lowest that a search found in this cell.", "In our tests on oxides of tetravalent or pentavalent Cr, so narrow a gap in r²SCAN with a U was typically a quarter of HSE06's. So it may be several times too narrow, though the only one that we could set against measurement was too wide."]}, "run_times": {"this_property": ["Our DFT code, r²SCAN+U single point with density of states (32 atoms, 90 k-points, 594-point k-mesh for the density of states, spin-polarised): 2.5 min on 16 vCPUs (AMD EPYC)."]}}